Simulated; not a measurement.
{"material": "amorphous Al₇₄Na₂₁Si₅ oxide", "family": "silicate glasses and oxynitrides", "design": {"base": "Al", "second": "Si", "second_percent": 5, "third": "Na", "third_percent": 21, "fourth": null, "fourth_percent": 0, "nitrogen": 0}, "nominal_atomic_percent": {"Al": 31.97, "Na": 9.07, "O": 56.8, "Si": 2.16}, "method": "One cell of this glass, which learned potentials quenched from the melt and DFT then relaxed. One cell's values scatter about the glass's. Springs kept the hot anions from pairing. So fast a quench leaves more disorder than a real glass has, and the composition may really crystallise or unmix. VASP then calculated the cells in r²SCAN+rVV10 at one k-point, without spin. A cell counts as relaxed if no force is over 0.15 eV/Å. A learned potential proposes how the ions follow a strain or a field, and directions in which it slides are pinned. That can leave one cell's modulus a fifth too high. The moduli are Voigt's averages, an upper bound. Neighbours are counted within 1.32 times the cation's usual distance to its three nearest anions, and their means are over the cations. The mean bond length averages each kind of bond's median. The formation energy is from the elements' crystals and molecules, whose runs had their own cutoff and k-meshes, with no correction. The electrons' responses are plain r²SCAN's. The spectrum is of independent electrons on a finer mesh, with the empty bands raised by HSE06's shift. Tauc's line is fitted where α is 30,000 to 200,000 per cm, and no gap is given where it ends well below the cells' lowest transitions. The index is at 633 nm, from ε∞ in a finite field, with that spectrum's dispersion.", "check_against_measurements": {"summary": "Against measurements on dense films and bulk glasses of oxides and oxynitrides, this method's mean error, and its root-mean-square error in a change, were: density 1% low and 5% (45 cases); Young's modulus 18% low and 21% (29 cases); index 1% high and 3% (34 cases); dielectric constant κ 3% low and 37% (76 cases); Tauc gap 13% low and 23% (31 cases, and 1 with no value). Over amorphous materials of all sorts, they were 1% high and 2% for 50 bond lengths, and 1% high and 13% for 53 coordination numbers. No formation energy or thermal conductivity was compared.", "properties": {"density": {"bar": "met", "least_change_taken_as_resolved": "12%"}, "Young's modulus": {"bar": "missed, with an error in a change of 21% (23% among films), against a bar of 11% and 64% for predicting no change", "least_change_taken_as_resolved": "26%"}, "refractive index": {"bar": "missed, with an error in a change of 4.1% among films, against a bar of 3.5% and 19% for predicting no change", "least_change_taken_as_resolved": "7%"}, "dielectric constant κ": {"bar": "missed, with an error in a change of 37% (45% among films), against a bar of 15% and 90% for predicting no change", "least_change_taken_as_resolved": "57%"}, "Tauc gap": {"bar": "missed, with an error in a change of 23%, against a bar of 9% and 39% for predicting no change", "least_change_taken_as_resolved": "26%"}, "mean bond length": {"bar": "missed, with an error in a change of 2.7% among films, against a bar of 2% and 22% for predicting no change", "least_change_taken_as_resolved": "4%"}, "mean coordination number": {"bar": "missed, with an error in a change of 13% (15% among films), against a bar of 10% and 69% for predicting no change", "least_change_taken_as_resolved": "17%"}}}, "atoms_in_the_cell": {"Al": 33, "Na": 9, "O": 58, "Si": 2}, "density_g_per_cm3": 2.812, "youngs_modulus_gpa": 112.067, "mean_coordination": 4.5, "mean_bond_length_angstrom": 1.946, "formation_energy_ev_per_atom": -3.058, "bulk_modulus_gpa": 79.739, "shear_modulus_gpa": 44.269, "failures": [], "structure_from_the_learned_potential": {"cubic_cell_side_angstrom": 10.723, "positions_angstrom": {"Al": [[4.399, 1.176, 10.675], [5.458, 4.421, 3.997], [1.458, 0.647, 0.55], [8.085, 4.221, 5.724], [3.24, 6.906, 5.768], [4.347, 7.076, 2.92], [2.482, 4.312, 4.596], [7.963, 1.595, 7.744], [8.164, 0.2, 2.153], [8.596, 4.019, 8.898], [1.197, 2.629, 2.295], [6.088, 3.163, 9.6], [7.86, 9.475, 4.46], [9.892, 7.276, 8.498], [9.615, 5.903, 1.687], [6.446, 10.128, 7.218], [4.957, 2.057, 7.469], [8.755, 3.208, 3.052], [6.005, 2.197, 1.85], [5.0, 5.005, 6.71], [9.409, 9.968, 7.17], [9.987, 9.918, 10.468], [0.947, 8.295, 6.619], [2.479, 6.258, 8.579], [5.214, 9.986, 2.557], [2.28, 10.634, 3.707], [10.66, 9.025, 2.469], [1.334, 7.248, 3.609], [7.659, 6.25, 10.098], [0.822, 4.04, 10.336], [0.165, 1.675, 8.497], [6.212, 7.498, 5.568], [9.283, 7.101, 5.518]], "Na": [[7.103, 6.725, 2.525], [2.731, 10.135, 8.132], [0.366, 4.708, 6.929], [7.181, 9.363, 10.097], [3.428, 4.753, 1.244], [2.828, 8.478, 0.644], [9.299, 2.14, 0.333], [5.453, 1.098, 4.744], [10.062, 1.35, 4.971]], "O": [[9.656, 1.214, 7.388], [0.151, 0.66, 9.932], [1.632, 3.293, 5.738], [3.714, 7.396, 9.187], [7.116, 4.587, 9.927], [8.579, 10.577, 0.532], [1.784, 0.93, 2.324], [8.841, 10.293, 5.569], [5.156, 2.881, 0.427], [2.657, 8.381, 6.386], [6.83, 10.357, 3.247], [5.553, 2.84, 3.346], [3.989, 10.457, 3.643], [10.59, 7.216, 2.514], [2.064, 6.032, 4.762], [9.128, 7.995, 7.059], [0.878, 6.929, 7.955], [0.552, 9.702, 0.951], [8.127, 3.445, 7.294], [10.264, 2.414, 2.72], [9.626, 8.49, 9.655], [7.789, 7.611, 4.604], [10.365, 3.341, 9.097], [3.79, 1.688, 6.291], [1.651, 0.743, 5.134], [5.034, 1.518, 9.106], [5.314, 3.736, 7.929], [7.764, 1.986, 2.018], [3.355, 5.727, 7.119], [6.466, 5.056, 5.45], [8.999, 5.813, 8.916], [8.275, 2.879, 4.67], [1.404, 9.119, 3.454], [6.378, 1.189, 6.861], [0.172, 7.672, 5.132], [4.155, 4.345, 5.195], [5.187, 5.555, 2.712], [4.665, 7.22, 4.726], [6.374, 7.332, 9.624], [8.388, 6.794, 0.81], [7.69, 2.303, 9.38], [2.107, 4.988, 9.673], [5.179, 8.342, 2.05], [2.263, 3.778, 2.987], [2.695, 7.007, 2.437], [5.635, 6.829, 7.179], [2.988, 0.192, 10.562], [9.311, 5.423, 5.79], [7.909, 10.375, 8.142], [0.399, 9.686, 7.464], [5.41, 0.543, 1.287], [8.613, 4.898, 2.738], [10.575, 4.825, 0.761], [1.409, 2.573, 0.486], [9.197, 9.779, 3.051], [1.716, 1.645, 7.751], [6.36, 9.264, 5.712], [5.288, 9.291, 8.25]], "Si": [[5.204, 7.701, 8.589], [2.17, 1.829, 6.206]]}}, "structure_relaxed_by_dft": {"cubic_cell_side_angstrom": 10.712, "positions_angstrom": {"Al": [[4.388, 1.168, 10.658], [5.445, 4.4, 3.997], [1.46, 0.632, 0.543], [8.088, 4.209, 5.714], [3.246, 6.904, 5.764], [4.352, 7.061, 2.908], [2.467, 4.318, 4.594], [7.964, 1.608, 7.728], [8.156, 0.209, 2.151], [8.585, 4.012, 8.902], [1.196, 2.611, 2.287], [6.076, 3.164, 9.6], [7.855, 9.478, 4.447], [9.875, 7.269, 8.487], [9.609, 5.895, 1.692], [6.438, 10.138, 7.213], [4.955, 2.069, 7.46], [8.752, 3.19, 3.046], [5.987, 2.193, 1.85], [5.002, 5.001, 6.698], [9.403, 9.963, 7.16], [9.971, 9.91, 10.452], [0.955, 8.294, 6.609], [2.475, 6.252, 8.57], [5.214, 9.97, 2.547], [2.275, 10.62, 3.705], [10.644, 9.01, 2.46], [1.334, 7.25, 3.611], [7.652, 6.248, 10.096], [0.824, 4.032, 10.326], [0.171, 1.67, 8.49], [6.195, 7.533, 5.561], [9.27, 7.101, 5.514]], "Na": [[7.104, 6.693, 2.544], [2.732, 10.112, 8.129], [0.342, 4.687, 6.947], [7.157, 9.365, 10.096], [3.421, 4.74, 1.234], [2.854, 8.479, 0.636], [9.279, 2.126, 0.328], [5.434, 1.068, 4.749], [10.066, 1.354, 4.97]], "O": [[9.655, 1.214, 7.379], [0.15, 0.658, 9.923], [1.621, 3.299, 5.74], [3.708, 7.392, 9.177], [7.11, 4.583, 9.936], [8.569, 10.576, 0.53], [1.789, 0.919, 2.315], [8.841, 10.288, 5.557], [5.134, 2.876, 0.431], [2.663, 8.382, 6.378], [6.822, 10.355, 3.238], [5.53, 2.813, 3.357], [3.982, 10.426, 3.634], [10.579, 7.202, 2.517], [2.059, 6.038, 4.765], [9.11, 7.989, 7.053], [0.876, 6.925, 7.947], [0.548, 9.685, 0.945], [8.144, 3.446, 7.288], [10.247, 2.378, 2.693], [9.595, 8.485, 9.639], [7.773, 7.614, 4.606], [10.358, 3.334, 9.093], [3.794, 1.698, 6.275], [1.649, 0.748, 5.125], [5.026, 1.523, 9.094], [5.314, 3.746, 7.929], [7.745, 1.989, 2.015], [3.362, 5.732, 7.12], [6.461, 5.002, 5.445], [8.988, 5.805, 8.908], [8.297, 2.858, 4.67], [1.392, 9.113, 3.451], [6.38, 1.207, 6.855], [0.171, 7.672, 5.131], [4.138, 4.363, 5.187], [5.182, 5.533, 2.707], [4.663, 7.217, 4.713], [6.365, 7.322, 9.613], [8.377, 6.786, 0.824], [7.68, 2.307, 9.369], [2.112, 4.978, 9.665], [5.196, 8.324, 2.045], [2.239, 3.777, 2.987], [2.696, 7.009, 2.439], [5.632, 6.835, 7.159], [2.988, 0.164, 10.541], [9.304, 5.423, 5.783], [7.904, 10.375, 8.134], [0.4, 9.679, 7.458], [5.397, 0.539, 1.281], [8.614, 4.883, 2.744], [10.56, 4.817, 0.757], [1.415, 2.564, 0.48], [9.181, 9.764, 3.043], [1.725, 1.638, 7.75], [6.349, 9.291, 5.697], [5.284, 9.292, 8.242]], "Si": [[5.198, 7.698, 8.575], [2.172, 1.834, 6.201]]}}, "run_times": ["melt and quench on the learned potential PET-MAD-S 1.6 (with VASP's single points, to correct its pressure), 6 runs (97 to 102 atoms): 4,589 to 6,753 s each on 4 vCPUs (AMD EPYC).", "r²SCAN+rVV10 relaxation in VASP, 6 runs (97 to 102 atoms): 401 to 822 s each on 16 vCPUs (AMD EPYC, Intel Xeon).", "r²SCAN response to a field in VASP, 4 runs (97 to 102 atoms): 652 to 1,059 s each on 16 vCPUs (AMD EPYC, Intel Xeon).", "r²SCAN+rVV10 force constants in VASP, 4 runs (97 to 102 atoms): 741 to 911 s each on 16 vCPUs (Intel Xeon).", "r²SCAN+rVV10 elastic constants in VASP, 6 runs (97 to 102 atoms): 1,279 to 2,469 s each on 16 vCPUs (AMD EPYC, Intel Xeon).", "HSE06 levels in VASP, 4 runs (97 to 102 atoms): 69 to 149 s each on 16 vCPUs (AMD EPYC, Intel Xeon).", "r²SCAN optical spectrum in VASP, 4 runs (97 to 102 atoms): 372 to 538 s each on 16 vCPUs (AMD EPYC, Intel Xeon)."]}